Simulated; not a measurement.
{"formula": "Zr3Co2Ru", "space_group": "P4/mmm", "property": "plasma frequency and Fermi velocity", "method": {"name": "r²SCAN", "program": "The DFT code and BoltzTraP2 26.3.1", "known_error": "In our tests on 28 metals, its plasma frequencies missed the measured ones by 13% in the median and were mostly too high, most of all in the magnets Fe and FeSn, at 1.7 and 2.6 times the measured."}, "notes": ["BoltzTraP2 interpolated the bands from 198 irreducible k-points. The sums over the Fermi surface are at 300 K, without spin–orbit coupling. The plasma frequency is Drude's, unscreened. All electrons are taken to have one mean free path λ, which isn't calculated. Correlations that make electrons heavier are left out.", "These are the figures of the magnetic order that is given, and can change much with that order.", "The remaining notes are on the crystal's structure and ground state.", "r²SCAN puts the magnetic metals Cr, Fe and Co too low in energy beside many of their compounds, so one that has been made can seem unstable, most of all where that element is among its competing phases.", "r²SCAN can give a metal moments that are too large, or that the real one lacks, and can choose the wrong order."], "structure": {"cell": {"a": 3.223, "c": 9.71}, "sites": [["Zr", "1a", 0, 0, 0], ["Zr", "2g", 0, 0, 0.3303], ["Co", "2h", 0.5, 0.5, 0.1663], ["Ru", "1d", 0.5, 0.5, 0.5]], "relaxed_in": "r²SCAN", "starting_structure": "a calculated one from the Alexandria database"}, "values": {"plasma_frequency_eV": 4.12, "rms_fermi_velocity_1e5_m_per_s": 5.02, "resistivity_times_mean_free_path_1e-16_ohm_m2": 15.7, "lowest_plasma_frequency_eV": 3.72, "highest_plasma_frequency_eV": 4.31, "resistivity_times_mean_free_path_along_best_axis_1e-16_ohm_m2": 14.5, "resistivity_times_mean_free_path_along_worst_axis_1e-16_ohm_m2": 18.5, "spin_polarisation_of_current_percent": 15}, "ground_state": {"method": "r²SCAN", "program": "dft", "energy_above_hull_meV_per_atom": 6, "magnetic_order": "ferromagnetic"}, "notes_on_the_results": {"notes": ["The plasma frequency is 4.31 eV in the ab plane and 3.72 along c, with a root mean square of 4.12.", "The resistivity times λ is 14.5 × 10⁻¹⁶ Ω m² in the ab plane and 18.5 along c, with a harmonic mean of 15.7.", "The mean plasma frequency is 3.13 eV for the majority spin and 2.68 eV for the minority spin, which add in squares. In these sums the two spins have 0.31 and 0.12 states per eV and atom, with root-mean-square velocities of 4.50 and 6.16 × 10⁵ m/s. With one relaxation time, the current's spin polarisation is 15%, in favour of the majority spin."]}, "run_times": {"this_property": ["r²SCAN single point with band energies, 3 runs (6 atoms, 1,024 k-points, spin-polarised): from 12 s (bands at 84 k-points) to 20 s (bands at 320 k-points) on 16 vCPUs (AMD EPYC), summing to 45 s.", "BoltzTraP2, band interpolation and Boltzmann transport, 2 runs (6 atoms, 11 bands): 11 s (84 irreducible k-points) and 12 s (198 irreducible k-points) on 4 vCPUs (AMD EPYC).", "Together these used 14 vCPU-minutes."]}}